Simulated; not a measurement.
{"formula": "Ca2MnCrO6", "space_group": "P-1", "property": "a calculation that gave no result", "of": {"calculation": "magnetocrystalline anisotropy", "settings": {"functional": "r2SCAN", "self-consistent": false}}, "method": {"name": "magnetocrystalline anisotropy, for the crystal as relaxed in r²SCAN+U (U = 1.7 eV on Mn and 1 eV on Cr)", "program": "dft"}, "notes": ["The remaining notes are on the crystal's structure and ground state.", "In our tests on oxides, the gap in r²SCAN with a U missed measured ones by 0.5 eV on average, and was about as often too wide as too narrow.", "r²SCAN+U can choose the wrong magnetic order, or give one to a crystal that really has none.", "With a U, an order of the d orbitals can distort a crystal far more than it really does."], "caution": "The crystal's structure or ground state is in some doubt; see the notes after the results.", "structure": {"cell": {"a": 5.269, "b": 5.326, "c": 7.411, "alpha": 90.12, "beta": 90.13, "gamma": 90.14}, "sites": [["Ca", "2i", 0.0062, 0.5397, 0.2511], ["Ca", "2i", 0.4907, 0.0389, 0.2518], ["Mn", "1a", 0, 0, 0], ["Mn", "1b", 0, 0, 0.5], ["Cr", "1e", 0.5, 0.5, 0], ["Cr", "1h", 0.5, 0.5, 0.5], ["O", "2i", 0.0734, 0.0167, 0.7504], ["O", "2i", 0.2074, 0.2866, 0.0406], ["O", "2i", 0.2115, 0.2887, 0.4654], ["O", "2i", 0.284, 0.7916, 0.464], ["O", "2i", 0.2921, 0.7889, 0.034], ["O", "2i", 0.4362, 0.5109, 0.7495]], "relaxed_in": "r²SCAN+U (U = 1.7 eV on Mn and 1 eV on Cr)", "starting_structure": "a calculated one from the Open Quantum Materials Database"}, "ground_state": {"method": "r²SCAN+U", "program": "dft", "energy_above_hull_meV_per_atom": 35, "magnetic_order": "ferrimagnetic"}, "notes_on_the_results": {"notes": ["The anisotropy is not settled, since the spins' response to spin–orbit coupling comes out unstable. An unstable response may be the method's fault, or the calculated collinear order may be no minimum.", "The remaining notes are on the crystal's structure and ground state.", "The crystal's structure is within 0.1 Å of space group P2_1/m.", "The crystal's relaxation began in space group P2_1/m with 20 atoms in the primitive cell, and didn't keep that symmetry.", "In rougher runs, whose k-points may differ, another magnetic order has nearly the lowest one's energy, and a gap in r²SCAN+U that is about 0.4 eV wider."]}, "run_times": {"this_calculation": ["r²SCAN single point with force-theorem magnetic anisotropy, stopped by an error, 3 runs (20 atoms, 75 k-points, spin-polarised): 53 s to 3.2 min each on 16 vCPUs (AMD EPYC), summing to 5.1 min."]}}